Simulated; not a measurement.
{"formula": "Ta2MnCo9", "space_group": "P4/mmm", "property": "plasma frequency and Fermi velocity", "method": {"name": "r²SCAN", "program": "The DFT code and BoltzTraP2 26.3.1", "known_error": "In our tests on 28 metals, its plasma frequencies missed the measured ones by 13% in the median and were mostly too high, most of all in the magnets Fe and FeSn, at 1.7 and 2.6 times the measured."}, "notes": ["BoltzTraP2 interpolated the bands from 355 irreducible k-points. The sums over the Fermi surface are at 300 K, without spin–orbit coupling. The plasma frequency is Drude's, unscreened. All electrons are taken to have one mean free path λ, which isn't calculated. Correlations that make electrons heavier are left out.", "These are the figures of the magnetic order that is given, and can change much with that order.", "The remaining notes are on the crystal's structure and ground state.", "r²SCAN puts the magnetic metals Cr, Fe and Co too low in energy beside many of their compounds, so one that has been made can seem unstable, most of all where that element is among its competing phases.", "r²SCAN can give a metal moments that are too large, or that the real one lacks, and can choose the wrong order."], "values": {"plasma_frequency_eV": 3.21, "rms_fermi_velocity_1e5_m_per_s": 2.52, "resistivity_times_mean_free_path_1e-16_ohm_m2": 15.3, "lowest_plasma_frequency_eV": 2.72, "highest_plasma_frequency_eV": 3.42, "resistivity_times_mean_free_path_along_best_axis_1e-16_ohm_m2": 13.1, "resistivity_times_mean_free_path_along_worst_axis_1e-16_ohm_m2": 23.0, "spin_polarisation_of_current_percent": 1}, "structure": {"cell": {"a": 3.593, "c": 11.035}, "sites": [["Ta", "2g", 0, 0, 0.3372], ["Mn", "1a", 0, 0, 0], ["Co", "1c", 0.5, 0.5, 0], ["Co", "2e", 0, 0.5, 0.5], ["Co", "2h", 0.5, 0.5, 0.3351], ["Co", "4i", 0, 0.5, 0.1632]], "relaxed_in": "r²SCAN", "starting_structure": "a calculated one from the Alexandria database"}, "ground_state": {"method": "r²SCAN", "program": "dft", "energy_above_hull_meV_per_atom": 110, "magnetic_order": "ferromagnetic"}, "notes_on_the_results": {"notes": ["The plasma frequency is 3.42 eV in the ab plane and 2.72 along c, with a root mean square of 3.21.", "The resistivity times λ is 13.1 × 10⁻¹⁶ Ω m² in the ab plane and 23.0 along c, with a harmonic mean of 15.3.", "The mean plasma frequency is 2.28 eV for the majority spin and 2.25 eV for the minority spin, which add in squares. In these sums the two spins have 0.11 and 0.63 states per eV and atom, with root-mean-square velocities of 4.70 and 1.91 × 10⁵ m/s. With one relaxation time, the current's spin polarisation is 1%, in favour of the majority spin."]}, "run_times": {"this_property": ["r²SCAN single point with band energies, 5 runs (12 atoms, 784 k-points, spin-polarised): from 38 s (bands at 60 k-points) to 89 s (bands at 320 k-points) on 16 vCPUs (Intel Xeon), summing to 4.7 min.", "BoltzTraP2, band interpolation and Boltzmann transport, 3 runs (12 atoms, 23 bands): from 7 s (60 irreducible k-points) to 9 s (355 irreducible k-points) on 4 vCPUs (AMD EPYC), summing to 23 s.", "Together these used 76 vCPU-minutes."]}}